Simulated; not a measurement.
{"formula": "SmGdO2Se", "space_group": "P3m1", "property": "effective masses", "method": {"name": "r²SCAN without spin–orbit coupling or phonons, as the bare bands' conductivity masses, averaged over each edge's carriers at 300 K", "program": "Our DFT code and BoltzTraP2 26.3.1", "known_error": "We have no test on magnets, whose masses depend strongly on the functional."}, "notes": ["A carrier's mass is the harmonic mean over directions.", "The distance to the next band is the least at one k-point, among the states within 0.1 eV of the edge.", "Spin–orbit coupling on its heavy atoms can change the masses markedly.", "Real 4f levels, which are left out, can lie within the gap, and then take the place of a band edge.", "The moments are held in their order, which a real crystal may have lost at 300 K. Another order, even of nearly the same energy, can halve or double a heavy mass.", "The remaining notes are on the crystal's structure and ground state.", "Sm is calculated as trivalent, with its 4f electrons held in the core, so their moment and levels are left out. Its PAW file is pslibrary's, regenerated with an added f projector that was set by agreement with VASP.", "Sm's empty 4f level may really lie below the conduction band, and narrow the gap.", "The gap in r²SCAN is usually too narrow, unless a real 4f level lies inside it.", "r²SCAN can choose the wrong magnetic order, or give one to a crystal that really has none."], "values": {"electron_mass_mₑ": 0.78, "electron_masses_by_direction_mₑ": {"in the ab plane": 0.72, "along c": 0.93}, "electron_density_of_states_mass_mₑ": 1.2, "effective_density_of_conduction_states_at_300_K_per_cm3": 3.3e+19, "distance_to_the_next_conduction_band_of_its_spin_eV": 0.44, "hole_mass_mₑ": 0.86, "hole_masses_by_direction_mₑ": {"in the ab plane": 0.62, "along c": 3.9}, "hole_density_of_states_mass_mₑ": 2.0, "effective_density_of_valence_states_at_300_K_per_cm3": 7.2e+19, "distance_to_the_next_valence_band_of_its_spin_eV": 0.0}, "structure": {"cell": {"a": 3.914, "c": 6.908}, "sites": [["Sm", "1a", 0, 0, 0], ["Gd", "1b", "1/3", "2/3", 0.4207], ["O", "1a", 0, 0, 0.3379], ["O", "1b", "1/3", "2/3", 0.0875], ["Se", "1c", "2/3", "1/3", 0.7086]], "relaxed_in": "r²SCAN", "starting_structure": "a calculated one from the Open Quantum Materials Database"}, "ground_state": {"method": "r²SCAN", "program": "our DFT code", "energy_above_hull_meV_per_atom": 1, "magnetic_order_without_the_4f_moments_of_Sm": "antiferromagnetic"}, "notes_on_the_results": {"notes": ["Two bands of one spin meet at the valence top, to within 5 meV.", "The magnetic cell is twice as large as the crystal's primitive cell. That folds the bands, so the next band can be the same one, brought from another wavevector."]}, "run_times": {"this_property": ["Our DFT code, r²SCAN single point with band energies, 6 runs (10 atoms, 288 k-points, spin-polarised): from 14 s (bands at 1 k-point) to 57 s (bands at 320 k-points) on 16 vCPUs (Intel Xeon), summing to 4.3 min.", "BoltzTraP2, band interpolation and Boltzmann transport (10 atoms, 8 bands, 588 irreducible k-points): 11 s on 4 vCPUs (Intel Xeon).", "Together these used 70 vCPU-minutes."]}}